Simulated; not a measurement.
{"material": "amorphous SiO₂/largely crystalline HfO₂ with an oxide layer of 50% Lu and 50% Yb", "family": "dipole layers between amorphous silica and largely crystalline hafnia", "design": {"dopant": "Lu", "codopant": "Yb", "share": 50}, "added_cations_1e14_per_cm2": {"Lu": 3.63, "Yb": 3.63}, "method": "Learned potentials made this structure. NEP89 quenched the two films, and PET-MAD relaxed them, and then, with every mass set to 25 u, melted the middle of the stack at 5000 K, held it at 3200 K for 4.5 ps, cooled it to 1400 K in 9 ps and then to 100 K, and relaxed it. r²SCAN in VASP at 420 eV (PAW, Γ point, dipole correction) then relaxed it for up to 12 steps, towards 0.12 eV/Å. Atoms tagged 0 stayed where the potentials put them, and those tagged 2 moved as one body. A threshold shift is the vacuum step of a blank, which is the same stack with a layer of HfO₂, less this stack's. The learned potential is poor for open 4f shells, so it melted Lu in place of Yb, and only the DFT relaxation tells the two apart. There Yb is trivalent, with its 4f electrons held in the core, so their levels are left out of the gap. Our DFT code has no PAW file of Eu, Gd or Yb with 4f in the core, so VASP calculated these cells. The undoped ones are our DFT code's.", "check_against_measurements": "This method missed its check: for six elements, differences between mean shifts were 0.32 V off, where 0.25 was allowed and predicting no change gives 0.44. That supports a large change's direction, and not its size. The other quantities are unchecked. No measured shift was compared for Lu. No measured shift was compared for Yb.", "limits": "There is no silicon channel, gate metal or fixed charge, and the layer was put at the interface by hand. The potentials have no explicit long-range electrostatics. PET-MAD's energies favour large dipoles more than r²SCAN's do, so it probably exaggerates differences between layers. The slab's free faces can set its gap. The melt's height is fixed by an assumed volume for each oxide, which the added thickness mostly repeats.", "note": "This is one small glass. Its step scatters from glass to glass by 0.6 to 1.2 V, depending on the layer, so only the mean of many is a prediction. A state's shares are of its weight inside VASP's PAW spheres, and another division would give other shares.", "zero_of_the_shifts": "The blank only adds HfO₂ to HfO₂, which should shift nothing, yet its vacuum step lies 0.26 ± 0.05 V from that of the stack with no layer, for an unknown cause. So the zero of these shifts is unsure by about that much, and those from the blank were mostly more negative than the measured ones.", "threshold_shift_of_all_cells_V": {"mean": -0.288, "standard_error": 0.083, "cells": 128, "mean_from_the_stack_with_no_layer": -0.023}, "r2SCAN": {"vacuum_step_hafnia_less_silica_eV": -2.017, "slab_gap_eV": 3.914, "highest_filled_state_shares": {"O": 0.92, "Si": 0.0, "Hf": 0.01, "Yb": 0.05, "Lu": 0.02}, "lowest_empty_state_shares": {"O": 0.13, "Si": 0.0, "Hf": 0.87, "Yb": 0.0, "Lu": 0.0}, "threshold_shift_V": 0.399, "largest_force_left_eV_per_angstrom": 0.142, "dopants": {"Lu": {"effective_coordination_number": 5.0, "oxygen_bond_angstrom": 2.169, "share_of_its_oxygens_on_Si": 0.82, "share_of_its_oxygens_on_Hf": 0.18}, "Yb": {"effective_coordination_number": 5.52, "oxygen_bond_angstrom": 2.228, "share_of_its_oxygens_on_Si": 0.4, "share_of_its_oxygens_on_Hf": 0.7}}, "Si_O_Si_bridges": 37, "oxygens_on_one_Si": 21, "O_O_bonds": 0}, "structure_from_the_learned_potentials": {"cell_angstrom": [10.5, 10.5, 29.0], "elements": "O O O O Si O Si O O O O O Si O O Si Si Si O Si Si O O O Si O Si O O Si O O O Si O O O O O Si Si O O Si O O O O O Si Si O O O O O O Si Si O Si O O O Si Si O O Si O O Si O O Hf Hf O O O O O O O O O Hf Hf O Hf O Hf Hf Hf Hf O O Hf O Hf O O O O O O O O Hf Hf O Hf Hf Hf O O O Hf O O O O O O Hf O Hf O O O O O O Hf Hf O O O Hf O O O O Hf Hf O Yb O Lu O O O O O Yb Yb Lu O O O Lu O Lu O Yb", "tags": "10110000110111101011100100001110110111110001000101110100000011100101001011211212112221121211122221221211121222221122222121121111121221211112221211111111111111111111", "positions_angstrom": [[3.649, 8.885, 9.618], [8.443, 6.073, 7.748], [8.141, 1.297, 13.883], [5.027, 0.023, 11.683], [9.724, 2.888, 8.229], [2.887, 0.908, 7.933], [4.263, 3.494, 6.901], [10.034, 6.24, 5.738], [0.876, 9.293, 9.962], [3.54, 8.372, 12.737], [4.219, 4.968, 6.234], [10.08, 6.729, 9.916], [3.644, 1.738, 9.135], [3.541, 6.447, 10.748], [7.111, 3.276, 15.262], [7.697, 0.242, 5.759], [2.434, 1.572, 14.829], [8.454, 5.959, 6.114], [7.223, 1.38, 11.088], [7.471, 1.697, 15.278], [8.271, 4.373, 14.849], [3.634, 6.554, 8.096], [2.22, 6.694, 5.932], [9.112, 3.141, 11.819], [1.938, 1.7, 6.847], [7.77, 4.581, 5.524], [6.352, 8.117, 6.018], [4.83, 7.526, 5.874], [8.109, 5.2, 10.483], [5.991, 0.483, 10.488], [7.884, 4.912, 13.326], [3.028, 2.708, 6.145], [8.905, 8.817, 8.874], [9.103, 5.646, 9.207], [8.655, 2.882, 7.041], [9.175, 1.939, 9.405], [3.02, 5.936, 13.379], [6.215, 0.68, 15.568], [2.794, 1.461, 10.458], [8.792, 1.773, 10.951], [7.491, 9.409, 8.402], [9.236, 10.458, 5.315], [0.541, 7.594, 7.832], [10.328, 6.994, 11.522], [6.641, 9.567, 5.286], [3.904, 3.24, 8.493], [10.012, 4.357, 8.864], [6.716, 9.717, 9.778], [6.643, 8.289, 7.601], [3.59, 7.357, 9.454], [8.74, 4.732, 11.953], [9.272, 7.996, 12.096], [7.672, 0.173, 7.393], [10.148, 5.498, 12.169], [0.144, 10.117, 7.6], [0.609, 8.67, 5.431], [5.844, 3.1, 6.73], [0.024, 8.908, 8.68], [0.727, 7.261, 6.232], [7.322, 1.73, 5.206], [0.978, 7.049, 16.872], [3.366, 2.079, 16.056], [0.373, 5.634, 16.485], [1.306, 0.767, 5.675], [0.179, 10.134, 5.97], [2.88, 6.965, 12.198], [0.671, 2.4, 7.648], [1.377, 7.421, 11.795], [3.73, 6.478, 6.498], [7.495, 7.1, 5.472], [5.182, 1.242, 9.333], [7.357, 3.101, 6.113], [7.359, 1.547, 19.379], [2.187, 1.803, 19.69], [7.376, 7.097, 23.366], [1.088, 3.642, 19.627], [2.217, 8.851, 19.807], [8.524, 1.847, 23.793], [2.384, 5.376, 19.819], [8.85, 3.598, 21.98], [4.744, 0.262, 18.154], [10.348, 7.463, 18.002], [3.274, 5.343, 23.791], [0.876, 3.594, 21.788], [0.837, 8.846, 23.746], [1.053, 0.054, 19.607], [8.996, 2.021, 18.358], [8.526, 8.845, 23.794], [6.168, 3.412, 19.648], [6.125, 3.599, 21.781], [6.693, 9.282, 15.981], [3.483, 1.813, 18.069], [1.15, 7.124, 19.772], [7.377, 3.597, 23.367], [3.28, 8.85, 23.79], [6.084, 8.848, 23.735], [4.716, 8.849, 22.26], [1.392, 8.074, 15.714], [9.968, 8.848, 22.271], [3.279, 1.848, 23.789], [7.508, 8.974, 20.216], [3.596, 3.597, 21.972], [6.629, 9.076, 18.051], [4.834, 6.972, 18.141], [10.209, 8.756, 20.155], [3.6, 7.098, 21.98], [1.883, 2.834, 13.954], [4.716, 1.849, 22.26], [7.379, 0.096, 23.367], [0.835, 1.849, 23.748], [9.967, 1.848, 22.272], [2.129, 3.596, 23.37], [6.105, 10.481, 19.674], [9.892, 0.051, 18.316], [8.849, 7.1, 21.975], [6.079, 5.348, 23.738], [2.129, 7.097, 23.371], [6.126, 7.096, 21.779], [0.878, 7.1, 21.786], [5.351, 5.317, 20.042], [3.599, 0.1, 21.973], [2.284, 3.642, 17.953], [8.23, 5.45, 16.067], [2.134, 0.097, 23.372], [2.946, 0.336, 13.965], [6.176, 7.268, 19.636], [7.854, 3.899, 18.592], [10.19, 1.96, 20.089], [4.954, 1.821, 20.167], [0.832, 5.352, 23.739], [4.836, 3.506, 18.158], [8.522, 5.35, 23.79], [4.713, 5.347, 22.262], [3.701, 5.261, 18.186], [6.083, 1.85, 23.734], [4.86, 8.822, 20.116], [10.276, 5.386, 19.926], [9.1, 5.34, 17.849], [7.941, 6.763, 18.741], [8.852, 0.097, 21.981], [0.878, 0.096, 21.791], [6.127, 0.096, 21.781], [8.714, 8.743, 18.602], [9.963, 5.35, 22.266], [8.665, 8.984, 16.485], [3.343, 7.099, 15.069], [10.291, 3.547, 17.931], [2.487, 10.009, 11.069], [4.714, 8.634, 15.723], [6.846, 9.06, 13.999], [8.541, 1.434, 16.5], [0.954, 1.454, 15.664], [9.725, 0.734, 11.726], [0.148, 10.027, 16.126], [3.679, 8.907, 18.158], [8.638, 9.736, 12.954], [9.748, 3.666, 14.8], [3.201, 5.356, 16.205], [10.258, 10.209, 14.134], [4.818, 9.872, 13.641], [2.259, 7.054, 17.895], [10.273, 1.874, 13.645], [2.098, 0.002, 17.794], [1.396, 3.84, 15.91]]}, "structure_after_r2SCAN": {"cell_angstrom": [10.5, 10.5, 29.0], "elements": "O O O O Si O Si O O O O O Si O O Si Si Si O Si Si O O O Si O Si O O Si O O O Si O O O O O Si Si O O Si O O O O O Si Si O O O O O O Si Si O Si O O O Si Si O O Si O O Si O O Hf Hf O O O O O O O O O Hf Hf O Hf O Hf Hf Hf Hf O O Hf O Hf O O O O O O O O Hf Hf O Hf Hf Hf O O O Hf O O O O O O Hf O Hf O O O O O O Hf Hf O O O Hf O O O O Hf Hf O Yb O Lu O O O O O Yb Yb Lu O O O Lu O Lu O Yb", "tags": "10110000110111101011100100001110110111110001000101110100000011100101001011211212112221121211122221221211121222221122222121121111121221211112221211111111111111111111", "positions_angstrom": [[3.595, 8.876, 9.656], [8.443, 6.073, 7.748], [7.937, 1.084, 13.798], [4.975, -0.038, 11.662], [9.724, 2.888, 8.229], [2.887, 0.908, 7.933], [4.263, 3.494, 6.901], [10.034, 6.24, 5.738], [0.857, 9.285, 9.985], [3.499, 8.227, 12.738], [4.219, 4.968, 6.234], [10.019, 6.711, 9.915], [3.617, 1.741, 9.13], [3.696, 6.404, 10.709], [6.801, 3.136, 14.976], [7.697, 0.242, 5.759], [2.2, 1.382, 14.636], [8.454, 5.959, 6.114], [7.084, 1.458, 10.994], [7.086, 1.548, 15.071], [8.04, 4.197, 14.726], [3.634, 6.554, 8.096], [2.22, 6.694, 5.932], [9.027, 3.031, 11.813], [1.938, 1.7, 6.847], [7.77, 4.581, 5.524], [6.352, 8.117, 6.018], [4.83, 7.526, 5.874], [8.063, 5.127, 10.44], [5.921, 0.449, 10.461], [7.791, 4.852, 13.232], [3.028, 2.708, 6.145], [8.903, 8.816, 8.873], [9.073, 5.622, 9.195], [8.655, 2.882, 7.041], [9.164, 1.92, 9.385], [3.098, 5.743, 13.265], [5.785, 0.543, 15.186], [2.768, 1.454, 10.453], [8.676, 1.71, 10.891], [7.491, 9.409, 8.402], [9.236, 10.458, 5.315], [0.541, 7.594, 7.832], [10.357, 6.85, 11.508], [6.641, 9.567, 5.286], [3.904, 3.24, 8.493], [10.012, 4.357, 8.864], [6.733, 9.7, 9.804], [6.643, 8.289, 7.601], [3.631, 7.355, 9.448], [8.69, 4.634, 11.895], [9.349, 7.845, 12.185], [7.672, 0.173, 7.393], [10.126, 5.343, 12.111], [0.144, 10.117, 7.6], [0.609, 8.67, 5.431], [5.844, 3.1, 6.73], [0.024, 8.908, 8.68], [0.727, 7.261, 6.232], [7.322, 1.73, 5.206], [0.821, 6.796, 16.7], [3.156, 1.805, 15.877], [0.122, 5.398, 16.416], [1.306, 0.767, 5.675], [0.179, 10.134, 5.97], [2.935, 6.819, 12.125], [0.671, 2.4, 7.648], [1.429, 7.188, 11.676], [3.73, 6.478, 6.498], [7.495, 7.1, 5.472], [5.122, 1.156, 9.276], [7.357, 3.101, 6.113], [7.126, 1.336, 19.296], [1.936, 1.552, 19.486], [7.136, 6.862, 23.152], [0.842, 3.386, 19.43], [1.985, 8.624, 19.631], [8.284, 1.612, 23.58], [2.127, 5.126, 19.64], [8.61, 3.364, 21.767], [4.548, 0.048, 17.955], [10.216, 7.377, 17.786], [3.034, 5.109, 23.577], [0.636, 3.36, 21.574], [0.597, 8.612, 23.532], [0.823, -0.185, 19.41], [8.721, 1.77, 18.202], [8.286, 8.61, 23.58], [5.916, 3.168, 19.459], [5.885, 3.364, 21.567], [6.514, 9.236, 15.851], [3.255, 1.574, 17.88], [0.931, 6.922, 19.575], [7.137, 3.362, 23.153], [3.04, 8.616, 23.576], [5.844, 8.614, 23.521], [4.476, 8.614, 22.047], [1.295, 7.788, 15.532], [9.728, 8.613, 22.058], [3.039, 1.613, 23.576], [7.278, 8.744, 20.022], [3.356, 3.362, 21.759], [6.419, 8.852, 17.878], [4.623, 6.716, 17.935], [9.97, 8.539, 19.962], [3.36, 6.863, 21.767], [1.6, 2.674, 13.842], [4.476, 1.614, 22.046], [7.139, -0.139, 23.153], [0.595, 1.614, 23.535], [9.727, 1.613, 22.059], [1.889, 3.361, 23.157], [5.894, 10.252, 19.485], [9.678, -0.138, 18.103], [8.609, 6.866, 21.762], [5.839, 5.113, 23.524], [1.889, 6.862, 23.158], [5.886, 6.861, 21.565], [0.638, 6.865, 21.573], [5.1, 5.083, 19.846], [3.359, -0.135, 21.76], [2.056, 3.383, 17.79], [7.971, 5.222, 15.98], [1.894, -0.138, 23.158], [2.712, 0.218, 13.653], [5.962, 7.044, 19.425], [7.623, 3.662, 18.462], [9.942, 1.727, 19.916], [4.695, 1.59, 19.971], [0.592, 5.117, 23.525], [4.593, 3.263, 17.974], [8.282, 5.115, 23.576], [4.473, 5.112, 22.049], [3.457, 5.015, 18.037], [5.843, 1.615, 23.52], [4.64, 8.591, 19.905], [10.032, 5.163, 19.698], [8.865, 5.082, 17.735], [7.75, 6.56, 18.571], [8.612, -0.138, 21.767], [0.638, -0.139, 21.578], [5.887, -0.138, 21.567], [8.501, 8.521, 18.401], [9.723, 5.116, 22.052], [8.461, 8.812, 16.333], [3.317, 6.853, 14.968], [10.042, 3.259, 17.749], [2.452, 10.027, 11.092], [4.562, 8.513, 15.651], [6.678, 8.862, 13.915], [7.91, 1.202, 16.459], [0.746, 1.187, 15.511], [9.512, 0.587, 11.666], [0.029, 9.699, 15.966], [3.492, 8.682, 17.952], [8.455, 9.533, 12.824], [9.481, 3.415, 14.756], [2.909, 5.124, 16.079], [10.024, 10.005, 14.035], [4.677, 9.786, 13.585], [2.071, 6.807, 17.765], [10.026, 1.654, 13.574], [1.887, -0.265, 17.615], [1.11, 3.603, 15.804]]}, "run_times": ["melt and quench of 2 cells with the learned potential PET-MAD, 64 runs (164 atoms): 2,031 to 5,452 s each on 4 vCPUs (AMD EPYC, Intel Xeon).", "r²SCAN relaxation in VASP, 128 runs (164 atoms): 2,058 to 8,592 s each on 16 vCPUs (AMD EPYC, Intel Xeon).", "HSE06 single point in VASP, 4 runs (164 atoms): 1,301 to 2,022 s each on 16 vCPUs (AMD EPYC, Intel Xeon)."]}